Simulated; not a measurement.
{"formula": "LiGaSe2", "space_group": "Pna2_1", "property": "an insulator's quasiparticle gap, as photoemission measures it", "method": {"name": "G₀W₀, starting from the crystal as relaxed in r²SCAN", "program": "dft", "settings": {"start": "PBE"}, "as_run": ["G₀W₀ from PBE, by the DFT code, on the structure that r²SCAN relaxed in the DFT code, with the screening's full dependence on frequency and without spin–orbit coupling or phonons."], "by_quantity": ["band gap, least direct gap: G₀W₀ from PBE"], "in_general": "One step of many-body perturbation theory corrects a starting functional's band edges for screened exchange and correlation. Excitons, phonons and spin–orbit coupling, which usually lower absorption edges, are left out. Started from r²SCAN it averaged 0.1 eV above 24 simple solids' measured gaps, and started from HSE06 0.3, scattering by 0.2. From r²SCAN, shallow filled d levels left gaps too narrow, by 1.4 eV in CuCl and 0.5 in ZnO, probably partly because our basis is incomplete. The DFT code calculates the quasiparticle levels. Our own scripts extrapolate them in plane waves and k-points, interpolate the corrections onto the crystal's denser bands, and for heavy atoms may estimate spin–orbit coupling from its effect in r²SCAN.", "caveats": ["One step of GW depends on its start. From PBE it usually leaves gaps too narrow, most with shallow filled d levels, or where it more than doubles PBE's gap."]}, "notes": ["G₀W₀ from PBE, by the DFT code, on the structure that r²SCAN relaxed in the DFT code, with the screening's full dependence on frequency and without spin–orbit coupling or phonons."], "structure": {"cell": {"a": 6.878, "b": 8.278, "c": 6.591}, "sites": [["Li", "4a", 0.0875, 0.1218, 0], ["Ga", "4a", 0.0729, 0.626, 0.0032], ["Se", "4a", 0.0662, 0.6184, 0.3704], ["Se", "4a", 0.0937, 0.1346, 0.3871]], "relaxed_in": "r²SCAN", "starting_structure": "a measured one from the Crystallography Open Database"}, "values": {"band_gap_by_G₀W₀_from_PBE_in_eV": 3.49, "least_direct_gap_by_G₀W₀_from_PBE_in_eV": 3.49, "excess_of_the_least_direct_gap_over_the_band_gap_by_G₀W₀_from_PBE_in_eV": 0}, "notes_on_the_results": {"notes": ["Band gap by G₀W₀: 3.49 eV, direct, at Γ.", "In PBE, G₀W₀'s two edge states lie 2.22 eV apart. With bare exact exchange in place of PBE's exchange and correlation they would lie 8.7 eV apart, so screening takes back 5.2 eV. The quasiparticles' weights Z are 0.76 at the top and 0.79 at the bottom.", "Convergence: 16 k-points, with the screening and the empty bands cut off at 100 eV, give an unconverged 3.48 eV. Extrapolating the mesh, from 8 and 16 points, changes that by +0.02 eV. Extrapolating the basis, by runs with harder PAW files and cutoffs of up to 260 eV on a coarser mesh, and by a remainder that is fitted to higher cutoffs in small cells, changes it by −0.01 eV. The numerical error is about ±0.06 eV, mostly from the basis.", "Spin–orbit coupling narrows r²SCAN's gap by 0.10 eV."], "on_the_method": {"caveats": ["The numerical error is about ±0.06 eV, mostly from the basis."], "uncertainty_of_the_calculation": {"band gap": "0.06 eV"}}}, "run_times": {"this_calculation": ["G₀W₀@PBE quasiparticle energies with their ground state, 3 runs (16 atoms): from 1.9 min (2 k-points, 948 bands, 100 eV screening cutoff) to 9.8 min (8 k-points, 948 bands, 100 eV screening cutoff) on 4 vCPUs (AMD EPYC), summing to 15 min.", "G₀W₀@PBE quasiparticle energies with their ground state, 2 runs (16 atoms): 2.1 min (2 k-points, 1,918 bands, 165 eV screening cutoff) and 5.5 min (16 k-points, 948 bands, 100 eV screening cutoff) on 16 vCPUs (AMD EPYC).", "G₀W₀@PBE quasiparticle energies with their ground state (16 atoms, 2 k-points, 3,685 bands, 260 eV screening cutoff): 12 min on 60 vCPUs (AMD EPYC).", "r²SCAN single point with band energies (16 atoms, 36 k-points, bands at 2 k-points): 25 s on 4 vCPUs (AMD EPYC).", "r²SCAN+SOC single point with band energies (16 atoms, 36 k-points, with a search for the band edges over many further k-points): 39 s on 16 vCPUs (AMD EPYC).", "Together these used 15 vCPU-hours."]}}